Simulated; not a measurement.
{"formula": "LuB2", "space_group": "P6/mmm", "property": "relaxed structure and ground state", "method": {"name": "HSEsol", "program": "dft", "in_general": "The crystal is relaxed with density functional theory in a plane-wave PAW code, using HSEsol, a hybrid of PBEsol with a quarter of exact exchange at short range, with spin. DFT starts from a learned potential's guess (PET-MAD or PET-OMat) where that lies near the starting structure, and from the starting structure too where the guess goes far. A few collinear magnetic orders are tried wherever a moment survives, and the relaxation keeps the starting symmetry unless such an order lowers it. All this is at 0 K, for perfectly ordered crystals, without zero-point energy, spin–orbit coupling, a Hubbard U or long-range dispersion forces. Here r²SCAN relaxes each crystal first and searches its magnetic orders. HSEsol then relaxes it again on a coarser k-mesh, and its energy is corrected to the usual mesh by the change that r²SCAN shows between the two. In HSE06, where we tested it, that leaves an error of about 2 meV per atom in an insulator, and up to 20 in a metal. Where both functionals give a crystal no moments and a gap of over 0.15 eV, and r²SCAN shows that the coarser mesh displaces its structure, that is corrected in the same way.", "caveats": ["HSEsol keeps HSE06's screening length, which HSE06's authors chose partly by its agreement with 13 solids' measured band gaps."]}, "notes": ["HSEsol began from r²SCAN's result, and ran on a coarser k-mesh. Its energy is corrected to the usual mesh by the change that r²SCAN shows between the two, which in a metal leaves it uncertain by 5 to 20 meV per atom."], "values": {"volume_Å3_per_atom": 11.0, "density_g_per_cm3": 9.89, "formation_energy_eV_per_atom": -0.75, "band_gap_eV": 0.0, "magnetic_order": "none"}, "structure": {"cell": {"a": 3.22, "c": 3.676}, "sites": [["Lu", "1a", 0, 0, 0], ["B", "2d", "1/3", "2/3", 0.5]], "relaxed_in": "HSEsol", "starting_structure": "a measured one from the Crystallography Open Database", "before_relaxation": {"space_group": "P6/mmm", "cell": {"a": 3.244, "c": 3.706}, "sites": [["Lu", "1a", 0, 0, 0], ["B", "2d", "1/3", "2/3", 0.5]]}}, "measured": ["Measured at an unlisted temperature: a = 3.244 Å and c = 3.706 Å (High Temperatures-High Pressures 22, 453, 1990; COD 1510749). The relaxed volume is 2.3% smaller."], "notes_on_the_results": {"notes": ["Relaxed LuB₂: space group P6/mmm, 3 atoms in the primitive cell, 11.00 Å³ per atom, 9.89 g/cm³", "Neighbours: Lu has 12 B at 2.61 Å and 6 Lu at 3.22 Å. B has 3 B at 1.86 Å and 6 Lu at 2.61 Å.", "Formation energy: −0.750 eV per atom, from hcp Lu (space group P6_3/mmc, ferromagnetic in the lowest state that our search found in HSEsol, unlike the real metal) and α-rhombohedral B (space group R-3m).", "Magnetism: no moments. No lower state with moments came from a search in r²SCAN.", "r²SCAN had relaxed the crystal to 11.11 Å³ per atom.", "Band gap (HSEsol): none, so it is a metal."]}, "run_times": {"this_calculation": ["r²SCAN single point, 6 runs (3 atoms): from 3 s (1,210 k-points, spin-polarised, light settings) to 14 s (7,938 k-points) on 4 vCPUs, summing to 39 s.", "r²SCAN relaxation, 2 runs (3 atoms): 5 s (1,440 k-points, 5 steps) and 11 s (7,938 k-points, 4 steps) on 4 vCPUs.", "HSEsol relaxation (3 atoms, 900 k-points, 5 steps): 67 s on 16 vCPUs (AMD EPYC).", "Together these used 22 vCPU-minutes."]}}